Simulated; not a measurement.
{"formula": "BaGd2PtO5", "space_group": "P4/mbm", "property": "refractive index and optical absorption", "method": {"name": "r²SCAN by independent particles, moved to HSE06's gap, without excitons, local fields, phonons or spin–orbit coupling", "program": "dft", "known_error": "We have no test on magnets, and in our tests on 54 other crystals with direct gaps over 1.2 eV, it missed the refractive index measured below the gap by 3% on average."}, "notes": ["In a magnet one shift for all transitions is crude, and those within an ion's own shell, which colour many such crystals, are missing. If p, d or f levels of Pt form a band edge, spin–orbit coupling mixes them, which can brighten a weak or forbidden transition, though not one that parity forbids, and can shrink the spread between polarisations. r²SCAN misplaces the f levels of Gd, so the transitions from or to them are unreliable.", "Spin–orbit coupling, which is left out, narrows the band gap by an estimated 0.19 eV, and may move the onsets by as much.", "The onsets share the error of HSE06's gap. We have no test on such crystals, and in our tests on nine compounds of Pd, Pt or Ir without moments, none an oxide, fluoride or chloride, HSE06 missed the measured gap by 0.3 eV on average, either way.", "The remaining notes are on the crystal's structure and ground state.", "The gap in r²SCAN is typically 20 to 30% too narrow, by our tests.", "With spin–orbit coupling a gap in r²SCAN is usually too narrow, so it needn't be nearer the real one than the gap without.", "r²SCAN can choose the wrong magnetic order, or give one to a crystal that really has none."], "values": {"refractive_index_at_long_wavelengths": 2.23, "electronic_permittivity": 4.97, "refractive_index_at_589_nm": 2.29, "refractive_index_at_589_nm_by_polarisation": {"across c": 2.28, "along c": 2.33}, "birefringence_at_long_wavelengths": 0.044, "birefringence_at_589_nm": 0.055, "abbe_number": 26, "onset_of_direct_absorption_at_1_per_μm_eV": 4.05, "onset_above_band_gap_eV": 0.09, "onset_of_direct_absorption_at_10_per_μm_eV": 4.37, "direct_absorption_at_589_nm_per_μm": 0, "efficiency_of_an_ideal_solar_cell_0.5_μm_thick_by_direct_absorption_percent": 0.0}, "structure": {"cell": {"a": 6.626, "c": 5.904}, "sites": [["Ba", "2a", 0, 0, 0], ["Gd", "4h", 0.1743, 0.6743, 0.5], ["Pt", "2d", 0, 0.5, 0], ["O", "2b", 0, 0, 0.5], ["O", "8k", 0.3598, 0.8598, 0.2574]], "relaxed_in": "r²SCAN", "starting_structure": "a measured one from the Crystallography Open Database"}, "ground_state": {"method": "r²SCAN", "program": "dft", "energy_above_hull_meV_per_atom": 0, "magnetic_order": "antiferromagnetic"}, "notes_on_the_results": {"notes": ["Every transition is moved up by 1.01 eV, which makes the least direct gap 4.04 eV, as in HSE06. The band gap in HSE06 is 3.96 eV, and without phonons nothing is absorbed between the two.", "The transition across r²SCAN's least direct gap, at M, is weak: its Kane energy 2|p|²/m is 0.80 eV, as a mean over polarisations (0.00 across c and 2.4 along c). That is summed over the 2 transitions within about 0.03 eV of the lowest. The first transition at that point whose mean Kane energy is 1 eV or more lies 0.14 eV higher.", "Some polarisation reaches 1 per μm at 4.04 eV, and at 4.20 eV all of them do, a spread of 0.16 eV. By axis, it is first reached at 4.20 eV across c and 4.04 eV along c.", "Up to 11 eV, the mean ε₂, smoothed, has peaks of 2.8 at 4.9 eV, 6.4 at 6.8 eV and 6.3 at 8.2 eV."]}, "run_times": {"this_property": ["HSE06 single point with band energies (18 atoms, 36 k-points, bands at 6 k-points, spin-polarised): 7.2 min on 16 vCPUs (AMD EPYC).", "r²SCAN single point with independent-particle optics, 2 runs (18 atoms, 144 k-points, spin-polarised): 70 s (1 k-point for the optics, 97 empty bands) and 21 min (124 empty bands) on 16 vCPUs.", "Together these used 7.8 vCPU-hours."]}}